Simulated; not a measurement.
{"material": "amorphous Al₀.₇Ge₀.₃O₁.₆₅ on GaN", "family": "amorphous insulators on GaN and silicon carbide", "design": {"channel": "GaN", "host": "Al", "guest": "Ge", "share": 0.3, "nitrogen": 0}, "what": "band alignment of amorphous Al₀.₇Ge₀.₃O₁.₆₅ on GaN(0001)", "method": "The line-up is the mean of 10 stacks in r²SCAN, and the insulator's edges are the median of 6 vibrating cells in dielectric-dependent PBE0. All were quenched with the learned potential PET-MAD. The channel's edges are HSE06's, with spin–orbit coupling. The code is our DFT code, but for the channel's lattice and spin–orbit shift and the permittivity, which are VASP's. The interfaces are abrupt, with no interlayer. A stack has a gap if r²SCAN gives it over 0.3 eV at its one k-point. The others are averaged in, and the barriers are unsound if they are the majority. VASP is version 6.6.1, in our patched build r9 for the channel, and our patched build r10 for the permittivity. Stacks and cells of the glass are tested by their structures, with limits of our own, and those that fail are left out of the means. A stack fails if no chain of bonds leads through its insulator, if it holds a molecule of N₂, or if it partly crystallised. A cell of the glass fails for either of the last two reasons, and also counts as partly crystallised if neighbouring cations' bond-order vectors q₆ overlap by over 0.5 on average. One with a bond between two anions is also run in r²SCAN on 2×2×2 k-points, and fails unless it has a gap of at least 0.5 eV there. Any that fail several tests are counted under only one. The method's own check against measurements was made without these tests. PET-MAD gives forces in two ways, as the gradient of its energy and by a quicker direct prediction, which needn't agree with it. The glass alone was quenched with the gradient. The stacks, and the glasses in the method's own check against measurements, were quenched with the direct forces. On average, the middles of the stacks' films are 96% as dense as the glass. The optical permittivity is from r²SCAN in VASP.", "check_against_measurements": {"summary": "Barriers for holes were compared with 18 photoemission values from three groups, mostly of simple oxides on GaN. A change of insulator within one group's values was 0.63 eV off, against 1.03 eV for predicting no change, but among the metal oxides alone it was hardly better than predicting no change. Barriers for electrons failed the same check (1.6 eV off, no better than no change), and oxynitrides, the interface's own dipole and the other properties are unchecked.", "properties": {"barrier for holes": {"bar": "missed, with an error in a change of 0.63 eV, where 0.5 was allowed and predicting no change gives 1.03", "least_change_taken_as_resolved": "0.65 eV"}}, "failed": {"barrier for electrons": "an error in a change of 1.63 eV, against a bar of 0.50 and 1.60 for predicting no change"}}, "known_limit": "Against 12 measured cases on GaN and SiC, ten of this method's conduction edges were within about 0.8 eV, as often high as low. MgO's was about 3 eV too low, and that of an oxide of Al and Ti 1.5 eV too high. So a change in the barrier for electrons between insulators was no better than predicting none.", "caveats": ["By our own rule, a cell is partly crystallised if its cations' strongest Bragg peak is over half a perfect crystal's. Glassy ones have 0.15 to 0.4 of it, and some lie between.", "The hybrid's gaps of these glasses can miss those of real films by about 2 eV either way. Silica's is 9.9 eV against a measured 8.9 (Afanas'ev and Stesmans, 2000), and MgO's barriers on GaN are 2.3 eV for holes and 0.1 for electrons, against a measured 1.2 and 2.8 (Supardan and colleagues, 2019)."], "against_photoemission": "This very pair wasn't compared. In the check's Al₂O₃ on GaN, the insulator's conduction edge over the channel's valence edge is 0.13 eV above the median of 3 series of measurements (whose values span 0.8 eV), and the barrier for holes is within 0.1 eV of the median of 2 series of measurements (whose values span 0.8 eV). This design may miss by another amount.", "percent_of_stacks_with_a_gap": 100.0, "channel_gap_ev": 3.154, "values": {"electron_barrier_ev": 1.871, "hole_barrier_ev": 1.691, "insulator_gap_ev": 6.716, "density_g_cm3": 3.229, "optical_permittivity": 2.636}, "standard_errors_of_sampling": {"electron_barrier_ev": 0.146, "hole_barrier_ev": 0.148, "insulator_gap_ev": 0.145, "density_g_cm3": 0.085, "optical_permittivity": 0.053}, "tests_of_the_structures": {"stacks": {"calculated": 10, "passed": 10}, "cells_of_the_glass": {"calculated": 6, "passed": 6}}, "definitions": "The barrier for holes is the channel's valence edge less the insulator's, and that for electrons is the insulator's conduction edge less the channel's. By our own rule, the glass's valence edge passes over one filled level for every 20 anions, which in oxides usually puts it 0.2 to 0.7 eV under the highest, and with nitrogen can put it further. Its conduction edge passes over up to as many empty levels that are spread over fewer than ten atoms.", "run_times": ["r²SCAN and HSE06 on the channel's crystal in our DFT code (4 atoms): 11 s on 16 vCPUs (Intel Xeon).", "melt and quench of the insulator on the channel with PET-MAD, 10 runs (299 atoms): 1,350 to 2,890 s each on 16 vCPUs (AMD EPYC).", "r²SCAN relaxation of the stack in our DFT code, 10 runs (389 atoms): 254 to 959 s each on 16 vCPUs (AMD EPYC, Intel Xeon).", "melt, quench and vibrations of the glass with PET-MAD, on its energy's gradient, 6 runs (122 atoms): 2,805 to 4,140 s each on 4 vCPUs (AMD EPYC, Intel Xeon).", "r²SCAN relaxation of the glass in our DFT code, 6 runs (122 atoms): 153 to 290 s each on 16 vCPUs (AMD EPYC, Intel Xeon).", "levels of the glass in our DFT code, once with HSE06 and twice with dielectric-dependent PBE0, 6 runs (122 atoms): 245 to 768 s each on 16 vCPUs (AMD EPYC, Intel Xeon)."]}